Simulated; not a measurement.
{"formula": "Rh2HfIn", "space_group": "I4/mmm", "property": "Bader charges", "method": {"name": "r²SCAN, with Bader's analysis of the density", "program": "our DFT code", "known_error": "In our tests on over 100 crystals, our DFT code's and VASP's mean charges of an element differed by 0.01 e in the median, and by about 0.3 e at most, in perchlorates, where our DFT code's match a calculation with all the electrons."}, "notes": ["A Bader charge is not an oxidation state: in a salt it's usually smaller, and in an alloy it also counts how the atoms share the space.", "Our own script averages the atoms' charges, and gives any maximum of the density on a bond between two like atoms of a non-metal or metalloid to those atoms.", "Electrons between the atoms, as in an electride, count as an atom's unless the density has a maximum there.", "The values leave out spin–orbit coupling."], "structure": {"cell": {"a": 4.354, "c": 7.016}, "sites": [["Rh", "4d", 0, 0.5, 0.25], ["Hf", "2a", 0, 0, 0], ["In", "2b", 0, 0, 0.5]], "relaxed_in": "r²SCAN", "starting_structure": "a calculated one from the Open Quantum Materials Database"}, "values": {"mean_charges_e": {"Rh": -1.07, "Hf": 1.72, "In": 0.41}, "mean_basin_volumes_Å3": {"Rh": 19.0, "Hf": 12.8, "In": 15.7}}, "ground_state": {"method": "r²SCAN", "program": "our DFT code", "energy_above_hull_meV_per_atom": 0, "magnetic_order": "none"}, "run_times": {"this_property": ["Our DFT code, r²SCAN single point with Bader charges (4 atoms, 15×15×15 k-mesh): 23 s on 4 vCPUs (AMD EPYC)."]}}